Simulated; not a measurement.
{"formula": "BaCo2(PO4)2", "space_group": "P-3", "property": "phonon spectrum", "method": {"name": "harmonic phonons by finite displacements in r²SCAN+U", "program": "Our DFT code for the forces and phonopy 4.13 for the interpolation, with our own scripts for the force constants and sums", "known_error": "In our tests of r²SCAN, 11 of 136 crystals with a measured structure had an imaginary mode, and in 7 crystals whose lowest mode was at 20i to 73i cm⁻¹, VASP's lay within 9 cm⁻¹ of it."}, "notes": ["The force constants are from frozen waves at 4 distinct wavevectors, on a superlattice that is at least 10 Å across.", "The LO–TO splitting is from Born charges and ε∞ found by perturbation theory in our DFT code with PBEsol+U, on the crystal as relaxed in PBEsol+U, with a U of 3.32 eV on Co, so the longitudinal modes and the highest frequency are less sure than the rest.", "The optical frequencies at Γ are without the shift of the longitudinal modes.", "The zone's boundary is listed only where a wave doubles the cell.", "The dispersion's lines are in the reciprocal axes of the conventional cell, and run from Γ up to the wave that doubles the primitive cell. A point with * is interpolated, which is least sure for the lowest branches, and can make a real mode imaginary. At ζ = 0 the longitudinal modes have their shift for that direction.", "A negative frequency is an imaginary one.", "The remaining notes are on the crystal's structure and ground state.", "A real form can lie above another if it is made at high pressure or temperature. DFT can also misrank two forms, as r²SCAN puts rutile above anatase, and hcp Co above bcc.", "In our tests on oxides, the gap in r²SCAN with a U missed measured ones by 0.5 eV on average, and was about as often too wide as too narrow.", "r²SCAN+U can choose the wrong magnetic order, or give one to a crystal that really has none."], "caution": "Some of these results are doubtful; see the notes after them.", "structure": {"cell": {"a": 5.341, "c": 8.11}, "sites": [["Ba", "1a", 0, 0, 0], ["Co", "2d", "1/3", "2/3", 0.3083], ["P", "2d", "1/3", "2/3", 0.7287], ["O", "2d", "1/3", "2/3", 0.5432], ["O", "6g", 0.0381, 0.4302, 0.7979]], "relaxed_in": "r²SCAN+U (U = 2.3 eV on Co)", "starting_structure": "a calculated one from the Materials Project"}, "values": {"has_imaginary_modes": true, "most_imaginary_frequency_cm-1": -19, "most_imaginary_at": "L", "highest_frequency_cm-1": 1271, "optical_frequencies_at_gamma_cm-1": [55, 55, 66, 66, 107, 107, 109, 134, 134, 140, 203, 242, 272, 272, 283, 283, 323, 344, 431, 431, 441, 441, 566, 566, 569, 569, 619, 662, 967, 969, 972, 972, 981, 981, 1176, 1197], "highest_longitudinal_frequency_at_gamma_cm-1": 1266, "frequencies_at_zone_boundary_cm-1": {"L": [-19, 60, 64, 72, 77, 89, 102, 111, 118, 123, 134, 161, 174, 217, 230, 266, 268, 270, 276, 332, 344, 435, 438, 452, 459, 567, 573, 574, 581, 626, 634, 959, 962, 983, 985, 1029, 1046, 1177, 1187], "M": [19, 40, 54, 61, 75, 90, 103, 113, 121, 137, 139, 162, 177, 218, 231, 264, 267, 270, 271, 325, 349, 433, 439, 452, 456, 567, 572, 575, 580, 627, 635, 960, 961, 983, 984, 1043, 1049, 1171, 1179], "A": [38, 38, 51, 51, 70, 70, 89, 100, 100, 114, 125, 131, 131, 212, 238, 277, 277, 278, 278, 325, 381, 436, 436, 436, 436, 566, 566, 568, 568, 644, 664, 969, 970, 972, 972, 981, 981, 1176, 1271]}, "dispersion_cm-1": {"(ζ, 0, 0)": {"ζ = 0": [0, 0, 0, 55, 66, 66, 67, 107, 109, 125, 134, 134, 140, 203, 242, 272, 283, 283, 310, 323, 344, 431, 440, 441, 441, 566, 569, 569, 582, 619, 662, 967, 969, 972, 981, 981, 1067, 1176, 1197], "ζ = 1/4*": [31, 40, 48, 55, 76, 80, 97, 107, 118, 125, 136, 144, 152, 204, 238, 269, 277, 282, 285, 326, 346, 433, 439, 447, 448, 567, 568, 572, 583, 620, 651, 959, 965, 978, 982, 1012, 1063, 1172, 1189], "ζ = 1/2": [19, 40, 54, 61, 75, 90, 103, 113, 121, 137, 139, 162, 177, 218, 231, 264, 267, 270, 271, 325, 349, 433, 439, 452, 456, 567, 572, 575, 580, 627, 635, 960, 961, 983, 984, 1043, 1049, 1171, 1179]}, "(ζ, ζ, 0)": {"ζ = 0": [0, 0, 0, 55, 66, 66, 67, 107, 109, 125, 134, 134, 140, 203, 242, 272, 283, 283, 310, 323, 344, 431, 440, 441, 441, 566, 569, 569, 582, 619, 662, 967, 969, 972, 981, 981, 1067, 1176, 1197], "ζ = 1/3*": [43, 45, 45, 80, 80, 84, 121, 121, 128, 134, 154, 157, 157, 218, 218, 258, 258, 273, 287, 337, 337, 432, 449, 449, 453, 567, 567, 572, 589, 630, 630, 961, 961, 988, 1006, 1036, 1036, 1173, 1173], "ζ = 1/2": [19, 40, 54, 61, 75, 90, 103, 113, 121, 137, 139, 162, 177, 218, 231, 264, 267, 270, 271, 325, 349, 433, 439, 452, 456, 567, 572, 575, 580, 627, 635, 960, 961, 983, 984, 1043, 1049, 1171, 1179]}, "(0, 0, ζ)": {"ζ = 0": [0, 0, 0, 55, 55, 66, 66, 107, 107, 133, 134, 134, 140, 204, 242, 272, 272, 283, 283, 323, 382, 431, 431, 441, 441, 566, 566, 569, 569, 644, 662, 969, 970, 972, 972, 981, 981, 1176, 1266], "ζ = 1/4*": [24, 24, 53, 56, 56, 66, 66, 104, 104, 125, 132, 132, 136, 207, 240, 273, 273, 282, 282, 324, 382, 432, 432, 439, 439, 566, 566, 569, 569, 644, 663, 969, 970, 972, 972, 981, 981, 1176, 1269], "ζ = 1/2": [38, 38, 51, 51, 70, 70, 89, 100, 100, 114, 125, 131, 131, 212, 238, 277, 277, 278, 278, 325, 381, 436, 436, 436, 436, 566, 566, 568, 568, 644, 664, 969, 970, 972, 972, 981, 981, 1176, 1271]}}, "density_of_states": {"bin_width_cm-1": 100, "percent_of_modes": [17, 16, 15, 5, 10, 10, 5, 0, 0, 10, 5, 4, 1], "percent_imaginary": 0.1}, "mean_frequency_cm-1": null, "zero_point_energy_meV_per_atom": null, "vibrational_entropy_J_per_K_mol_atoms": null, "isochoric_heat_capacity_J_per_K_mol_atoms": null}, "ground_state": {"method": "r²SCAN+U", "program": "our DFT code", "energy_above_hull_meV_per_atom": 24, "magnetic_order": "antiferromagnetic"}, "notes_on_the_results": {"notes": ["There are imaginary modes at 1 of the 4 wavevectors that were calculated. The lowest calculated mode is 19i cm⁻¹ at L. It has 43% of its kinetic energy on Ba, 30% on O and 20% on Co, and moves the atoms mostly perpendicular to c. O moves furthest. So the crystal would probably distort at 0 K, unless zero-point motion prevents it. Heat can make such a structure stable, which harmonic phonons can't show.", "The sums over the modes don't count as values, since they need every mode to be real. With every imaginary mode taken as a real one of the same size, the sums over the zone give a mean frequency of 439 cm⁻¹, a zero-point energy of 81.7 meV per atom, and at 298 K an entropy of 21.8 and a heat capacity of 17.2 J/(K·mol of atoms). The lowest gap in the spectrum runs from 177 to 203 cm⁻¹.", "The forces are those of its calculated antiferromagnetic order at 0 K.", "The remaining notes are on the crystal's structure and ground state.", "The crystal lies 24 meV per atom above another structure of this formula, a measured one (COD 2007824) in space group R-3."]}, "run_times": {"this_property": ["Our DFT code, r²SCAN+U single point (13 atoms, 72 k-points, spin-polarised): 37 s on 4 vCPUs (AMD EPYC).", "Our DFT code, r²SCAN+U single point, 63 runs (spin-polarised): from 13 s (13 atoms, 72 k-points) to 42 s (26 atoms, 36 k-points) on 16 vCPUs (AMD EPYC), summing to 32 min.", "Our DFT code, PBEsol+U single point, 5 runs (13 atoms, spin-polarised): from 11 s (48 k-points) to 35 s (192 k-points) on 4 vCPUs (AMD EPYC), summing to 84 s.", "Our DFT code, PBEsol+U search for the lowest filling of the orbitals, 2 runs (13 atoms, 18 k-points, spin-polarised, light settings): 13 to 30 s each on 4 vCPUs (AMD EPYC).", "Our DFT code, PBEsol+U relaxation (13 atoms, 48 k-points, spin-polarised, 6 steps): 36 s on 4 vCPUs (AMD EPYC).", "Our DFT code, PBEsol+U single point with band energies (13 atoms, 192 k-points, bands at 53 k-points, spin-polarised): 18 s on 16 vCPUs (AMD EPYC).", "Our DFT code, PBEsol+U single point with band energies, 2 runs (13 atoms, 192 k-points, spin-polarised): 53 s (bands at 7 k-points) and 61 s (bands at 14 k-points) on 4 vCPUs (AMD EPYC).", "Our DFT code, PBEsol+U DFPT permittivity and Born charges with their ground state (13 atoms, 48 k-points, spin-polarised): 82 s on 16 vCPUs (AMD EPYC).", "phonopy, phonon spectrum and thermal properties from given force constants (13 atoms): 6 s on 4 vCPUs (AMD EPYC).", "phonopy, phonon density of states from given force constants (13 atoms): 4 s on 4 vCPUs (AMD EPYC).", "phonopy, phonon dispersion from given force constants (13 atoms): 2 s on 4 vCPUs (AMD EPYC).", "Together these used 9.2 vCPU-hours."]}}